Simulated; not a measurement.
{"formula": "ScFeRuSi2", "space_group": "I-4m2", "property": "plasma frequency and Fermi velocity", "method": {"name": "r²SCAN", "program": "The DFT code and BoltzTraP2 26.3.1", "known_error": "In our tests on 28 metals, its plasma frequencies missed the measured ones by 13% in the median and were mostly too high, most of all in the magnets Fe and FeSn, at 1.7 and 2.6 times the measured."}, "notes": ["BoltzTraP2 interpolated the bands from 431 irreducible k-points. The sums over the Fermi surface are at 300 K, without spin–orbit coupling, averaged over magnetic domains. The plasma frequency is Drude's, unscreened. All electrons are taken to have one mean free path λ, which isn't calculated. Correlations that make electrons heavier are left out.", "These are the figures of the magnetic order that is given, and can change much with that order.", "The remaining notes are on the crystal's structure and ground state.", "r²SCAN puts the magnetic metals Cr, Fe and Co too low in energy beside many of their compounds, so one that has been made can seem unstable, most of all where that element is among its competing phases.", "r²SCAN can give a metal moments that are too large, or that the real one lacks, and can choose the wrong order."], "caution": "The crystal's structure or ground state is in some doubt; see the notes after the results.", "values": {"plasma_frequency_eV": 2.75, "rms_fermi_velocity_1e5_m_per_s": 2.76, "resistivity_times_mean_free_path_1e-16_ohm_m2": 20.9, "lowest_plasma_frequency_eV": 2.64, "highest_plasma_frequency_eV": 2.95, "resistivity_times_mean_free_path_along_best_axis_1e-16_ohm_m2": 17.8, "resistivity_times_mean_free_path_along_worst_axis_1e-16_ohm_m2": 22.9}, "structure": {"cell": {"a": 3.846, "c": 10.141}, "sites": [["Sc", "2a", 0, 0, 0], ["Fe", "2c", 0, 0.5, 0.25], ["Ru", "2d", 0, 0.5, 0.75], ["Si", "4e", 0, 0, 0.3847]], "relaxed_in": "r²SCAN", "starting_structure": "a calculated one from the Alexandria database"}, "ground_state": {"method": "r²SCAN", "program": "dft", "energy_above_hull_meV_per_atom": 86, "magnetic_order": "antiferromagnetic"}, "notes_on_the_results": {"notes": ["The plasma frequency is 2.64 eV in the ab plane and 2.95 along c, with a root mean square of 2.75. On their own k-mesh, these sums have 0.57 states per eV and atom at the Fermi level.", "The resistivity times λ is 22.9 × 10⁻¹⁶ Ω m² in the ab plane and 17.8 along c, with a harmonic mean of 20.9.", "The remaining notes are on the crystal's structure and ground state.", "In its magnetic order, a distortion shifts atoms by up to 0.01 Å, which is averaged out in the structure that is given."]}, "run_times": {"this_property": ["r²SCAN single point with band energies, 3 runs (10 atoms, 750 k-points, spin-polarised): from 37 s (bands at 148 k-points) to 73 s (bands at 320 k-points) on 16 vCPUs (Intel Xeon), summing to 2.6 min.", "BoltzTraP2, band interpolation and Boltzmann transport, 2 runs (10 atoms, 12 bands): 3 s (148 irreducible k-points) and 4 s (431 irreducible k-points) on 4 vCPUs (AMD EPYC).", "Together these used 42 vCPU-minutes."]}}